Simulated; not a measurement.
{"formula": "SrAg2Al", "space_group": "R-3m", "property": "optical response and colour of a metal", "method": {"name": "r²SCAN", "program": "dft", "known_error": "In our tests on 21 metals, its reflectance near 633 nm missed the measured one by 4 percentage points in the median, but by 19 to 28 in copper, TiN and AuAl₂, and in an earlier test by 38 in VN."}, "notes": ["The spectrum is that of independent particles, without local fields or spin–orbit coupling. The free electrons' damping isn't calculated, but taken as 0.1 eV. The transitions between bands are smeared by 0.1 eV, and their lifetimes, which would smooth peaks and dips, are left out.", "A reflectance is a flat surface's at normal incidence, and the colour is that of its mirror reflection in daylight. They and ε are means over polarisations. The film is free-standing and has that mean ε, and the sunlight is AM1.5G. The sphere is far smaller than the wavelength, and a value for a range is a mean over photon energy. The dip is the lowest clear local minimum from 390 to 750 nm, and its place is only rough.", "r²SCAN puts the filled d bands of Ag too high, so any transitions from them begin too low, in a true metal by some tenths of an eV.", "The lowest plasmon is taken as the first energy at which ε₁ rises through zero with an ε₂ under 2, or under 5 if that zero is sharp. The strongest peak of energy loss can lie far higher."], "values": {"unscreened_plasma_energy_of_free_electrons_eV": 6.03, "least_unscreened_plasma_energy_over_polarisations_eV": 3.06, "polarisation_of_plasmon_and_onset": "across c", "lowest_plasmon_eV": 3.18, "interband_onset_eV": null, "width_of_clear_window_above_plasmon_eV": 0.0, "reflectance_percent": {"450 nm": 57, "550 nm": 53, "633 nm": 71, "650 nm": 73}, "permittivity_at_633_nm": {"ε1": -7.6, "ε2": 4.7}, "dip_in_reflectance": {"wavelength_nm": 550, "reflectance_percent": 53}, "interband_ε2": {"0.5 eV": 20, "0.75 eV": 13, "1 eV": 17, "1.25 eV": 16, "1.5 eV": 8.6, "2 eV": 4.2, "3 eV": 3.4, "5 eV": 3.1}, "plasmonic_quality_−ε1/ε2_at_633_nm": 1.6, "colour_CIELAB": {"L*": 81, "a*": 7, "b*": 2, "C*": 7}, "sunlight_absorbed_by_an_opaque_piece_percent": 30, "daylight_through_a_10_nm_film_percent": 53, "width_of_hyperbolic_range_eV": 0.21, "absorption_of_a_small_sphere_in_water_um2_per_um3": {"400 to 700 nm": 46, "700 to 1350 nm": 3.9}, "mean_interband_ε2_from_800_to_2500_nm": 15}, "structure": {"cell": {"a": 4.583, "c": 16.285}, "sites": [["Sr", "3a", 0, 0, 0], ["Ag", "6c", 0, 0, 0.1975], ["Al", "3b", 0, 0, 0.5]], "relaxed_in": "r²SCAN", "starting_structure": "a calculated one from the Alexandria database"}, "ground_state": {"method": "r²SCAN", "program": "dft", "energy_above_hull_meV_per_atom": 35, "magnetic_order": "none"}, "notes_on_the_results": {"notes": ["The free electrons' plasma energy is 6.03 eV (7.1 across c and 3.1 along c). The plasmon is given for light polarised across c, where the crystal conducts best. With the transitions between bands, the lowest plasmon lies at 3.18 eV, where that polarisation's ε₁ rises through zero and ε₂, with the free electrons' part, is 2.3. With such a loss a zero counts only if its width is under a fifth of its energy, and this one's width is 0.46 eV. By axis, the lowest plasmons are: 3.18 eV across c and none under 8 eV (a zero at 0.64 eV is too damped) along c.", "Up to 8 eV, the mean ε₂ of the transitions between bands has local peaks of 22 at 1.1 eV, 6.6 at 2.3 eV, 7.2 at 3.8 eV and 4.1 at 5.6 eV. For light polarised across c, the ε₂ of the transitions between bands is already over 1 at 0.3 eV, the lowest energy that is looked at, so no onset is given. It is over 1 at the plasmon, so no clear window, in which it would stay under 1, opens there.", "At 633 nm, by axis, ε is −10 + 3.4i across c and −2.1 + 7.3i along c. Depending on the polarisation, it reflects 84% across c and 44% along c, a contrast of 39 points by the unrounded values.", "Between 0.5 and 5 eV, a small sphere of it in water absorbs with its most prominent peak at 2.89 eV, where its cross-section for each volume is 111 μm² per μm³ and ε is −3.2 + 2.0i for the polarisation that absorbs most. The sphere's plasmon needs ε₁ near −3.5 and a small ε₂.", "From 0.77 eV to 0.98 eV the crystal is hyperbolic: ε₁ is negative for one polarisation and positive for another, and in both larger in size than ε₂. The loss matters least at 0.88 eV, where ε is −65 + 19i across c and 21 + 13i along c. Its lower end is set by the positive ε₁, and just beyond it ε is 9.7 + 10i along c. Its upper end is set by the positive ε₁, and just beyond it ε is 29 + 30i along c."]}, "run_times": {"this_property": ["r²SCAN single point with independent-particle optics (4 atoms, 675 k-points, 61 bands, k·p interpolation between the k-points): 49 s on 4 vCPUs (Intel Xeon)."]}}